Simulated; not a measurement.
{"formula": "VFeRuIr", "space_group": "Pmmm", "property": "relaxed structure and formation energy", "method": {"name": "r²SCAN", "program": "dft", "known_error": "On magnetic metals in our tests, it missed measured formation enthalpies by 0.08 eV per atom and volumes by 2% on average. Its competing phases and elements may have used any of our builds. Put on one zero, their energies agreed within 0.13 meV per atom in nine of ten, but about one magnetic run in fifty ended in another state."}, "notes": ["A learned potential took the relaxation's first steps, and DFT finished it. No distortion of lower symmetry was looked for, except any that an order of spins or orbitals brings, so the crystal may be unstable against one.", "The values with spin–orbit coupling rest on a further run, with no atom moved and the spins started along c. All the others leave it out.", "The hull is built from a list of measured and predicted phases of these elements, in the same method. Most of those were relaxed by a learned potential and then loosely by DFT, which in a few left the potential's cell as it was.", "In our tests the cohesive energies of 22 transition metals missed by 0.4 eV per atom on average, and a compound carries its elements' errors in proportion.", "The states at the Fermi level are averaged over about 0.1 eV.", "Our list of phases has no other structure of this formula, so none was compared.", "r²SCAN puts the magnetic metals Cr, Fe and Co too low in energy beside many of their compounds, so one that has been made can seem unstable, most of all where that element is among its competing phases. In our tests, the formation energies of CoSb, Co₂P, Zr₂Co, HfCo₂, FeGe, FeSi and Cr₃Si lay about 0.1 to 0.2 eV per atom above measured ones, but those of Pt's alloys with Cr or Fe (CrPt₃, FePt, FePt₃ and Fe₃Pt) lay about as far below.", "r²SCAN can give a metal moments that are too large, or that the real one lacks, and can choose the wrong order."], "values": {"formation_energy_eV_per_atom": -0.263, "energy_above_hull_meV_per_atom": 67, "cohesive_energy_eV_per_atom": 5.95, "band_gap_eV": 0.0, "states_at_fermi_level_per_eV_per_atom": 0.65, "unenhanced_sommerfeld_coefficient_mJ_per_K2_per_mol_of_atoms": 1.54, "density_g_per_cm3": 12.59, "volume_Å3_per_atom": 13.19, "magnetic_order": "antiferromagnetic", "kind_of_order_is_decided_in_this_method": true, "net_moment_μB_per_formula_unit": 0.0, "formation_energy_with_spin_orbit_eV_per_atom": -0.264, "band_gap_with_spin_orbit_eV": 0.0, "states_at_fermi_level_with_spin_orbit_per_eV_per_atom": 0.67, "dimensions_of_bonding": 3, "is_polar": false, "nearest_neighbours_Å": {"Fe–Ir": 2.59, "V–Ru": 2.59}, "neighbours": {"V": "4 Ru at 2.59 Å, 4 Ir at 2.62 Å and 4 Fe at 2.78 Å [cuboctahedron]", "Fe": "4 Ir at 2.59 Å, 4 Ru at 2.62 Å and 4 V at 2.78 Å [cuboctahedron]", "Ru": "4 V at 2.59 Å, 4 Fe at 2.62 Å and 4 Ir at 2.78 Å [cuboctahedron]", "Ir": "4 Fe at 2.59 Å, 4 V at 2.62 Å and 4 Ru at 2.78 Å [cuboctahedron]"}, "shortest_distances_of_other_pairs_Å": {"V–V": 3.42, "Fe–Fe": 3.42, "Ru–Ru": 3.42, "Ir–Ir": 3.42}, "lowest_mixture_of_other_formulas": [{"formula": "VFeRu2", "space_group": "Fm-3m", "share_of_atoms": 0.5, "formation_energy_eV_per_atom": -0.219, "structure_is_from": "the Materials Project"}, {"formula": "Fe3Ir", "space_group": "P4/mmm", "share_of_atoms": 0.167, "formation_energy_eV_per_atom": -0.164, "structure_is_by_analogy": true}, {"formula": "VIr", "space_group": "Cmmm", "share_of_atoms": 0.167, "formation_energy_eV_per_atom": -0.605, "structure_is_from": "the Materials Project"}, {"formula": "VIr3", "space_group": "P6_3/mmc", "share_of_atoms": 0.167, "formation_energy_eV_per_atom": -0.554, "structure_is_from": "the Materials Project"}], "energy_above_that_mixture_meV_per_atom": 67}, "structure": {"cell": {"a": 3.422, "b": 3.894, "c": 3.962}, "sites": [["V", "1a", 0, 0, 0], ["Fe", "1g", 0, 0.5, 0.5], ["Ru", "1f", 0.5, 0.5, 0], ["Ir", "1d", 0.5, 0, 0.5]], "relaxed_in": "r²SCAN", "before_relaxation": {"source": "a calculated one from the Alexandria database", "space_group": "Pmmm", "cell": {"a": 3.633, "b": 3.797, "c": 3.836}, "sites": [["V", "1a", 0, 0, 0], ["Fe", "1g", 0, 0.5, 0.5], ["Ru", "1f", 0.5, 0.5, 0], ["Ir", "1d", 0.5, 0, 0.5]]}}, "notes_on_the_results": {"notes": ["The formation energy is relative to bcc V, ferromagnetic bcc Fe, hcp Ru and fcc Ir.", "The VIr₃ in the mixture lies 19 meV per atom below a measured form, which is in space group Pm-3m (COD 1538096)."]}, "run_times": {"relaxation_and_ground_state": ["The learned potential PET-OMat, first guess at the structure, which DFT may not use (4 atoms): 11 s on 4 vCPUs (AMD EPYC).", "r²SCAN single point, 7 runs (4 atoms, spin-polarised): from 13 s (180 k-points) to 39 s (864 k-points, light settings) on 4 vCPUs (AMD EPYC), summing to 3.5 min.", "r²SCAN relaxation, 4 runs (spin-polarised): from 9 s (4 atoms, 686 k-points, 5 steps) to 26 s (4 atoms, 4,004 k-points, 5 steps) on 16 vCPUs (AMD EPYC), summing to 78 s.", "r²SCAN single point, 17 runs (light settings): from 10 s (4 atoms, 864 k-points) to 30 s (8 atoms, 448 k-points, spin-polarised) on 4 vCPUs (AMD EPYC), summing to 5.3 min.", "r²SCAN single point, 2 runs (spin-polarised): 13 s (16 atoms, 216 k-points, light settings) and 13 s (8 atoms, 900 k-points) on 16 vCPUs (AMD EPYC).", "r²SCAN single point with band energies (8 atoms, 900 k-points, bands at 317 k-points, spin-polarised): 21 s on 16 vCPUs (AMD EPYC).", "r²SCAN single point with density of states (8 atoms, 216 k-points, 1,728-point k-mesh for the density of states, spin-polarised): 13 s on 16 vCPUs (AMD EPYC).", "r²SCAN+SOC single point with density of states (8 atoms, 216 k-points, 1,728-point k-mesh for the density of states): 33 s on 16 vCPUs (AMD EPYC).", "Together these used 82 vCPU-minutes."]}}